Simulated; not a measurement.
{"formula": "ScTc2Be9", "space_group": "P6_3/mmc", "property": "electric field gradients and quadrupole couplings", "method": {"name": "r²SCAN", "program": "dft", "known_error": "In our tests on 74 crystals, 83 quadrupole couplings of various elements lay typically 10% from the measured ones, and within 25% four times in five, though small ones can be far off."}, "notes": ["The gradients are for atoms at rest. Vzz is the tensor's principal value of largest size. A coupling is the size of eQVzz/h, for the isotope's tabulated quadrupole moment Q (Stone, IAEA, INDC(NDS)-0833, 2021). A site's number counts its element's sites in the structure's order."], "structure": {"cell": {"a": 4.401, "c": 14.081}, "sites": [["Sc", "2c", "1/3", "2/3", 0.25], ["Tc", "4f", "1/3", "2/3", 0.031], ["Be", "2a", 0, 0, 0], ["Be", "2b", 0, 0, 0.25], ["Be", "2d", "1/3", "2/3", 0.75], ["Be", "12k", 0.1694, 0.3388, 0.6217]], "relaxed_in": "r²SCAN", "starting_structure": "a calculated one from the Alexandria database"}, "values": {"sites": {"Sc": {"Vzz_1e21_V_per_m2": -1.54, "asymmetry": 0.0, "Vzz_axis": "along c", "isotope": "45Sc", "quadrupole_coupling_size_MHz": 8.17, "highest_NQR_line_MHz": 1.75}, "Tc": {"Vzz_1e21_V_per_m2": 3.34, "asymmetry": 0.0, "isotope": "99Tc", "quadrupole_coupling_size_MHz": 10.4, "highest_NQR_line_MHz": 1.74}, "Be1": {"Vzz_1e21_V_per_m2": 0.13, "asymmetry": 0.0, "isotope": "9Be", "quadrupole_coupling_size_MHz": 0.16, "highest_NQR_line_MHz": 0.08}, "Be2": {"Vzz_1e21_V_per_m2": -0.1, "asymmetry": 0.0, "isotope": "9Be", "quadrupole_coupling_size_MHz": 0.134, "highest_NQR_line_MHz": 0.067}, "Be3": {"Vzz_1e21_V_per_m2": -0.35, "asymmetry": 0.0, "isotope": "9Be", "quadrupole_coupling_size_MHz": 0.451, "highest_NQR_line_MHz": 0.225}, "Be4": {"Vzz_1e21_V_per_m2": 0.07, "asymmetry": 0.48, "isotope": "9Be", "quadrupole_coupling_size_MHz": 0.089, "highest_NQR_line_MHz": 0.046}}}, "ground_state": {"method": "r²SCAN", "program": "dft", "energy_above_hull_meV_per_atom": 0, "magnetic_order": "none"}, "notes_on_the_results": {"notes": ["At Tc, Be1, Be2, Be3 and Be4, a coarser mesh of k-points may change the gradient by up to a quarter, or by 0.04 × 10²¹ V/m² where it is small."]}, "run_times": {"this_property": ["r²SCAN single point with electric field gradients, 2 runs (24 atoms): 9 s (484 k-points) and 18 s (1,125 k-points) on 16 vCPUs (Intel Xeon)."]}}